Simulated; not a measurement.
{"material": "amorphous Sn₁₀Si₅S₈₅", "nominal_atomic_percent": {"S": 85.0, "Si": 5.0, "Sn": 10.0}, "how_its_cells_were_made": "A learned potential (a NEP) cooled 6 melts of about 100 atoms (starting temperature 1200 K) at 0.7 K/ps, under 0.3 GPa, and another, PET-MAD, annealed them. VASP, in r²SCAN+rVV10 without spin, then relaxed each glass's atoms and volume at 0 K. The melts were cooled under a load, which was chosen to bring six trial glasses near their measured densities. So fast a quench leaves more disorder than a real glass has, and the composition may really crystallise or unmix.", "cell": "Number 5 of 6. One cell's values scatter about the glass's.", "atoms_in_the_cell": {"S": 85, "Si": 5, "Sn": 10}, "structure": {"method": "A learned potential's quench, last relaxed in r²SCAN+rVV10 by our DFT code.", "cubic_cell_side_angstrom": 13.83, "positions_angstrom": {"S": [[7.26, 2.19, 9.75], [5.63, 6.83, 2.88], [1.77, 9.8, 6.16], [13.44, 12.57, 7.58], [0.23, 9.68, 10.77], [7.47, 4.16, 7.1], [2.92, 9.01, 2.08], [7.69, 7.73, 6.1], [11.85, 5.26, 8.24], [2.16, 10.91, 12.89], [0.63, 11.5, 11.65], [10.79, 11.25, 0.11], [2.32, 7.26, 9.29], [4.93, 8.71, 11.86], [8.6, 2.08, 1.52], [3.39, 1.7, 4.25], [10.01, 10.04, 12.51], [0.55, 8.52, 5.25], [8.65, 5.55, 2.25], [0.47, 0.22, 8.7], [1.55, 3.81, 9.81], [0.15, 2.82, 12.8], [1.7, 7.27, 13.45], [6.56, 12.19, 2.09], [13.38, 2.43, 5.02], [12.65, 2.31, 1.84], [9.43, 4.27, 6.15], [4.84, 4.38, 9.49], [11.16, 5.92, 10.03], [3.52, 11.91, 3.22], [3.26, 4.06, 13.01], [13.77, 7.48, 0.69], [11.46, 1.72, 10.59], [0.57, 2.94, 6.66], [9.55, 8.28, 13.5], [0.9, 5.02, 6.53], [4.25, 13.08, 6.42], [10.97, 13.58, 10.93], [7.07, 12.22, 12.51], [3.63, 7.09, 5.49], [5.44, 3.53, 1.98], [5.82, 0.22, 1.87], [6.38, 10.98, 7.98], [5.77, 1.94, 12.55], [4.24, 0.81, 9.42], [1.77, 4.44, 2.44], [10.11, 7.73, 9.73], [5.02, 11.9, 12.63], [5.41, 7.02, 10.84], [7.63, 1.91, 7.77], [10.44, 12.74, 9.12], [3.08, 7.21, 1.14], [9.81, 0.6, 0.77], [1.76, 0.37, 1.37], [10.14, 11.6, 3.73], [7.72, 8.7, 0.5], [12.67, 1.56, 13.75], [12.06, 11.54, 8.71], [11.72, 8.62, 2.55], [0.04, 11.34, 1.89], [12.08, 6.24, 4.71], [8.27, 1.03, 4.58], [2.92, 5.02, 6.86], [6.31, 4.49, 5.58], [3.36, 11.03, 9.15], [6.65, 7.42, 9.27], [8.87, 9.34, 6.59], [0.99, 13.15, 4.69], [7.51, 12.63, 10.58], [9.87, 0.39, 5.7], [2.29, 0.66, 12.09], [10.8, 3.63, 7.48], [9.11, 2.56, 3.42], [3.68, 8.78, 6.35], [11.02, 8.01, 4.34], [7.37, 10.7, 9.71], [9.98, 2.71, 11.64], [8.13, 9.47, 2.38], [7.82, 11.08, 6.44], [13.06, 4.64, 12.91], [11.12, 13.27, 4.36], [8.34, 7.54, 10.63], [6.58, 5.33, 13.4], [8.64, 3.6, 10.37], [11.64, 4.95, 3.22]], "Si": [[5.22, 3.7, 13.68], [3.13, 13.45, 4.72], [6.59, 5.34, 1.71], [1.55, 12.52, 2.72], [2.94, 5.25, 9.11]], "Sn": [[4.28, 0.16, 13.67], [13.43, 4.95, 1.5], [1.18, 2.16, 3.11], [7.9, 7.38, 3.67], [2.32, 13.02, 10.01], [0.46, 9.06, 2.74], [9.03, 12.28, 1.61], [4.56, 1.75, 6.98], [3.55, 2.71, 10.91], [2.75, 9.32, 10.84]]}}, "density": {"method": "The volume that VASP's r²SCAN+rVV10 gave after the learned potential's quench.", "known_error": "It was about 4% under the measured density in 32 chalcogenide glasses and films.", "g_per_cm3": 2.54}, "thermal_conductivity": {"method": "Calculated by the harmonic theory of Allen and Feldman, in r²SCAN+rVV10 without spin, by our plane-wave PAW DFT code. That relaxed the cell's atoms again at its volume, to 0.003 eV/Å, and found its force constants by perturbation theory, at 300 eV and Γ. They were interpolated to 4×4×4 wavevectors, with the long-ranged forces of the Born charges. A mode's diffusivity sums its couplings to the others by the heat flux, and we gave that sum's delta function a Gaussian's standard deviation of 0.64 meV, which is four spacings of the lower half of the modes. The modes have Bose–Einstein statistics, and the structure is frozen at every temperature. Anharmonicity, the long free paths of sound waves, any electrons' heat and a film's interfaces are left out.", "known_error": "It usually reads low, and it failed its check on changes. For about 35 chalcogenide glasses and films at room temperature, it gave a median of about 0.75 of the measured value, and 0.6 to 1.15 for eight in ten. Most bulk selenides read about 0.7, as did Ge₂Sb₂Te₅, the best-measured film, while one laboratory's films and two Te-rich glasses mostly read high. It followed the changes among bulk Ge–Ga–Se glasses, but among like tellurides it did worse than assuming none. Other temperatures are unchecked, and many such glasses soften or crystallise below 600 K.", "cautions": ["Some of these results are doubtful; see the notes after them."], "at_300_k_w_per_m_k": 0.181, "along_x_y_and_z_at_300_k_w_per_m_k": [0.144, 0.221, 0.179], "by_temperature_w_per_m_k": {"100 K": 0.158, "150 K": 0.17, "200 K": 0.176, "250 K": 0.179, "300 K": 0.181, "400 K": 0.183, "500 K": 0.184, "600 K": 0.185}, "notes_on_the_results": {"cautions": ["In this cell, some interpolated modes away from Γ are imaginary, and are left out."]}}, "dielectric_response": {"method": "Perturbation theory in r²SCAN+rVV10 by our DFT code, on one shifted k-point, with the ions' part from the harmonic modes at Γ. One soft mode can dominate that part in a cell.", "known_error": "These weren't checked against measurements, and defect levels in a quenched cell's gap can inflate them. In 99 chalcogenide cells the electronic constant was a median 6% above that of a method in VASP, and the static one 9%.", "electronic_dielectric_constant": 5.74, "static_dielectric_constant": 10.6, "mean_born_charges_e": {"S": -0.53, "Si": 2.54, "Sn": 3.27}}, "run_times": ["r²SCAN+rVV10 relaxation, perturbation theory with a field and Allen–Feldman sums in our DFT code (100 atoms): 603 s on 16 vCPUs (AMD EPYC)."]}